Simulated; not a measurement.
{"material": "amorphous SiO₂/largely crystalline HfO₂ with an oxide layer of Pb", "family": "dipole layers between amorphous silica and largely crystalline hafnia", "design": {"dopant": "Pb", "codopant": null, "share": 50}, "added_cations_1e14_per_cm2": {"Pb": 7.26}, "method": "Learned potentials made this structure. NEP89 quenched the two films, and PET-MAD relaxed them, and then, with every mass set to 25 u, melted the middle of the stack at 5000 K, held it at 3200 K for 4.5 ps, cooled it to 1400 K in 9 ps and then to 100 K, and relaxed it. r²SCAN at 500 eV (PAW, Γ point, dipole correction) then relaxed it for up to 12 steps, towards 0.12 eV/Å. Atoms tagged 0 stayed where the potentials put them, and those tagged 2 moved as one body. The undoped stacks' and crystalline oxides' values were calculated beforehand in the DFT code, with the same PAW files. A threshold shift is the vacuum step of a blank, which is the same stack with a layer of HfO₂, less this stack's.", "check_against_measurements": "This method missed its check: for six elements, differences between mean shifts were 0.32 V off, where 0.25 was allowed and predicting no change gives 0.44. That supports a large change's direction, and not its size. The other quantities are unchecked. No measured shift was compared for Pb.", "limits": "There is no silicon channel, gate metal or fixed charge, and the layer was put at the interface by hand. The potentials have no explicit long-range electrostatics. PET-MAD's energies favour large dipoles more than r²SCAN's do, so it probably exaggerates differences between layers. The slab's free faces can set its gap. The melt's height is fixed by an assumed volume for each oxide, which the added thickness mostly repeats.", "note": "This is one small glass. Its step scatters from glass to glass by 0.6 to 1.2 V, depending on the layer, so only the mean of many is a prediction. A state's shares are as the DFT code divides it among the atoms, and another division would give other shares.", "zero_of_the_shifts": "The blank only adds HfO₂ to HfO₂, which should shift nothing, yet its vacuum step lies 0.26 ± 0.05 V from that of the stack with no layer, for an unknown cause. So the zero of these shifts is unsure by about that much, and those from the blank were mostly more negative than the measured ones.", "threshold_shift_of_all_cells_V": {"mean": -0.876, "standard_error": 0.071, "cells": 128, "mean_from_the_stack_with_no_layer": -0.611}, "r2SCAN": {"vacuum_step_hafnia_less_silica_eV": -1.016, "slab_gap_eV": 2.83, "highest_filled_state_shares": {"Si": 0.0, "O": 0.74, "Hf": 0.03, "Pb": 0.23}, "lowest_empty_state_shares": {"Si": 0.01, "O": 0.32, "Hf": 0.02, "Pb": 0.66}, "threshold_shift_V": -0.232, "largest_force_left_eV_per_angstrom": 0.126, "dopants": {"Pb": {"effective_coordination_number": 3.13, "oxygen_bond_angstrom": 2.306, "share_of_its_oxygens_on_Si": 0.3, "share_of_its_oxygens_on_Hf": 0.6}}, "Si_O_Si_bridges": 45, "oxygens_on_one_Si": 6, "O_O_bonds": 0}, "structure_from_the_learned_potentials": {"cell_angstrom": [10.5, 10.5, 30.0], "elements": "Si O O O O O O Si O Si O O Si O Si Si O O O O O O O Si O Si Si Si O Si O O Si O Si O O O Si Si O O O O O O Si Si O O O O O O Si Si O O O O O Si Si O O O O Si O Si O Si Hf O O Hf O O Hf Hf Hf O O Hf O O Hf O O O O O O Hf Hf O O Hf O O O O O O O O Hf O O Hf O O Hf Hf O O Hf O O O O O O Hf O Hf O O O Hf O O O Hf Hf Hf Hf O O O O O Hf Hf Pb Pb Pb O Pb O Pb Pb O Pb Pb O O O O O", "tags": "1110101010101110100110010101011000111110100101100001110011010011010000012111122211122211212122121112111211122212212212112221211112122121212122221111111111111111", "positions_angstrom": [[8.282, 3.191, 11.613], [8.992, 0.529, 17.136], [0.443, 5.318, 13.731], [4.388, 4.452, 6.261], [2.053, 6.606, 11.309], [7.135, 4.186, 6.194], [1.778, 2.284, 11.919], [8.097, 5.47, 6.57], [3.909, 7.683, 17.423], [2.338, 1.19, 6.006], [6.25, 1.311, 10.024], [5.652, 2.505, 7.639], [5.658, 7.258, 9.807], [7.059, 6.446, 10.081], [10.047, 5.259, 12.432], [0.326, 8.301, 8.631], [8.362, 9.039, 11.761], [5.387, 7.601, 8.239], [7.51, 8.94, 7.172], [7.022, 2.43, 12.271], [4.086, 6.212, 13.002], [2.685, 3.723, 7.973], [7.8, 0.941, 7.763], [0.492, 2.822, 11.034], [9.202, 10.196, 5.617], [5.952, 1.396, 11.62], [0.176, 9.542, 5.948], [3.488, 5.862, 11.554], [9.549, 5.746, 5.869], [3.273, 2.65, 11.341], [9.44, 6.587, 11.743], [5.148, 8.707, 5.977], [6.307, 1.23, 8.41], [0.181, 9.492, 7.562], [1.904, 8.241, 11.142], [7.809, 3.859, 10.221], [9.565, 8.202, 9.633], [4.424, 6.408, 10.343], [7.372, 5.086, 9.279], [5.132, 10.328, 6.233], [8.676, 4.316, 12.711], [1.743, 5.409, 6.033], [5.978, 4.854, 8.475], [3.408, 4.245, 11.366], [0.517, 6.892, 7.84], [3.391, 2.042, 9.833], [7.542, 7.888, 14.684], [0.481, 6.482, 6.266], [0.49, 7.967, 5.481], [2.345, 2.781, 5.548], [3.814, 0.568, 5.688], [5.91, 8.581, 10.72], [1.659, 8.566, 9.549], [0.286, 4.406, 11.244], [2.765, 4.144, 6.403], [6.256, 7.944, 6.908], [9.541, 2.169, 11.409], [6.484, 7.576, 15.877], [8.501, 5.274, 8.145], [4.492, 1.913, 12.105], [6.557, 0.323, 5.57], [7.849, 10.387, 6.501], [6.779, 9.026, 11.996], [0.477, 8.676, 11.842], [1.267, 0.123, 5.376], [0.856, 2.523, 9.497], [5.297, 0.058, 7.859], [2.272, 2.344, 8.719], [1.971, 1.234, 7.589], [5.749, 4.013, 7.085], [7.004, 6.656, 6.29], [9.58, 8.108, 11.258], [9.843, 2.254, 24.189], [8.651, 4.201, 16.002], [6.503, 3.991, 20.806], [0.333, 5.629, 20.393], [6.829, 1.633, 18.703], [3.445, 4.003, 24.616], [2.003, 7.502, 23.094], [4.594, 5.752, 24.182], [2.952, 7.311, 19.15], [7.005, 7.558, 21.008], [3.27, 1.068, 17.044], [9.841, 5.754, 24.197], [5.843, 5.752, 22.597], [5.885, 0.501, 24.563], [0.515, 2.371, 20.531], [1.543, 5.924, 18.799], [8.693, 7.505, 24.624], [1.638, 2.138, 18.91], [8.697, 0.51, 24.624], [1.743, 0.458, 20.961], [8.694, 4.002, 24.619], [4.592, 9.249, 24.187], [0.508, 9.189, 20.477], [0.593, 9.247, 22.612], [8.488, 9.173, 14.983], [8.363, 7.445, 19.446], [9.783, 7.421, 20.87], [0.636, 4.005, 24.562], [7.014, 9.047, 18.826], [9.436, 5.953, 18.765], [6.766, 6.22, 18.802], [3.121, 9.25, 22.8], [1.782, 7.529, 20.928], [9.586, 9.024, 18.932], [2.991, 0.602, 19.244], [8.372, 2.255, 22.8], [0.637, 0.504, 24.562], [7.258, 7.504, 23.09], [3.124, 8.954, 11.883], [3.445, 7.502, 24.614], [9.844, 9.253, 24.199], [5.605, 8.65, 17.291], [8.371, 9.256, 22.813], [3.117, 5.752, 22.798], [5.803, 2.09, 20.473], [0.6, 2.253, 22.606], [5.805, 2.872, 16.116], [7.078, 0.432, 20.916], [0.591, 5.757, 22.61], [3.124, 2.251, 22.805], [5.886, 4.009, 24.562], [5.675, 5.884, 20.433], [3.446, 0.5, 24.618], [5.624, 9.397, 20.512], [0.667, 0.461, 15.105], [4.429, 0.536, 20.858], [1.702, 4.052, 20.991], [7.259, 0.505, 23.096], [4.02, 5.44, 19.479], [8.37, 5.755, 22.809], [5.885, 7.498, 24.558], [8.356, 0.239, 18.97], [7.256, 4.005, 23.09], [5.257, 1.468, 17.262], [4.592, 2.252, 24.194], [4.713, 10.021, 18.65], [5.846, 2.258, 22.612], [9.751, 3.847, 20.2], [0.635, 7.504, 24.572], [5.846, 9.248, 22.605], [2.007, 4.002, 23.089], [2.008, 0.501, 23.091], [6.887, 4.548, 14.711], [8.099, 4.161, 18.268], [7.962, 0.868, 15.168], [8.421, 6.569, 14.481], [3.89, 8.199, 13.795], [9.793, 0.709, 20.235], [10.495, 9.379, 16.356], [2.113, 1.908, 15.284], [4.527, 7.732, 20.392], [10.163, 5.804, 15.706], [2.883, 4.036, 18.161], [5.993, 10.358, 16.269], [1.968, 9.268, 18.996], [4.374, 2.377, 19.067], [6.519, 8.157, 13.362], [6.24, 0.005, 12.375]]}, "structure_after_r2SCAN": {"cell_angstrom": [10.5, 10.5, 30.0], "elements": "Si O O O O O O Si O Si O O Si O Si Si O O O O O O O Si O Si Si Si O Si O O Si O Si O O O Si Si O O O O O O Si Si O O O O O O Si Si O O O O O Si Si O O O O Si O Si O Si Hf O O Hf O O Hf Hf Hf O O Hf O O Hf O O O O O O Hf Hf O O Hf O O O O O O O O Hf O O Hf O O Hf Hf O O Hf O O O O O O Hf O Hf O O O Hf O O O Hf Hf Hf Hf O O O O O Hf Hf Pb Pb Pb O Pb O Pb Pb O Pb Pb O O O O O", "tags": "1110101010101110100110010101011000111110100101100001110011010011010000012111122211122211212122121112111211122212212212112221211112122121212122221111111111111111", "positions_angstrom": [[8.268, 3.24, 11.62], [8.437, 0.929, 17.174], [0.262, 5.399, 13.884], [4.388, 4.452, 6.261], [2.036, 6.642, 11.327], [7.135, 4.186, 6.194], [1.77, 2.284, 11.928], [8.097, 5.47, 6.57], [3.173, 7.949, 17.279], [2.338, 1.19, 6.006], [6.247, 1.338, 10.015], [5.652, 2.505, 7.639], [5.642, 7.273, 9.812], [7.044, 6.46, 10.078], [9.996, 5.29, 12.509], [0.326, 8.301, 8.631], [8.306, 9.012, 11.781], [5.387, 7.601, 8.239], [7.51, 8.94, 7.172], [6.989, 2.489, 12.242], [4.06, 6.207, 12.996], [2.685, 3.723, 7.973], [7.8, 0.941, 7.763], [0.489, 2.868, 11.055], [9.202, 10.196, 5.617], [5.942, 1.429, 11.606], [0.176, 9.542, 5.948], [3.462, 5.877, 11.543], [9.549, 5.746, 5.869], [3.261, 2.662, 11.334], [9.412, 6.607, 11.787], [5.148, 8.707, 5.977], [6.307, 1.23, 8.41], [0.181, 9.492, 7.562], [1.878, 8.275, 11.139], [7.827, 3.888, 10.215], [9.563, 8.193, 9.637], [4.404, 6.417, 10.337], [7.369, 5.105, 9.277], [5.132, 10.328, 6.233], [8.628, 4.353, 12.729], [1.743, 5.409, 6.033], [5.978, 4.854, 8.475], [3.37, 4.259, 11.341], [0.517, 6.892, 7.84], [3.38, 2.028, 9.835], [7.216, 8.14, 14.829], [0.481, 6.482, 6.266], [0.49, 7.967, 5.481], [2.345, 2.781, 5.548], [3.814, 0.568, 5.688], [5.873, 8.596, 10.722], [1.653, 8.576, 9.543], [0.314, 4.438, 11.365], [2.765, 4.144, 6.403], [6.256, 7.944, 6.908], [9.535, 2.22, 11.424], [6.025, 7.898, 15.914], [8.501, 5.274, 8.145], [4.487, 1.949, 12.095], [6.557, 0.323, 5.57], [7.849, 10.387, 6.501], [6.721, 9.05, 12.011], [0.444, 8.702, 11.832], [1.267, 0.123, 5.376], [0.866, 2.586, 9.514], [5.297, 0.058, 7.859], [2.272, 2.344, 8.719], [1.971, 1.234, 7.589], [5.749, 4.013, 7.085], [7.004, 6.656, 6.29], [9.545, 8.118, 11.265], [9.029, 2.555, 24.056], [8.128, 4.132, 15.909], [5.734, 4.282, 20.671], [-0.435, 5.927, 20.24], [6.079, 1.904, 18.545], [2.631, 4.304, 24.483], [1.189, 7.803, 22.961], [3.78, 6.052, 24.049], [2.201, 7.609, 19.005], [6.222, 7.867, 20.873], [2.538, 1.416, 16.861], [9.027, 6.055, 24.065], [5.029, 6.053, 22.464], [5.071, 0.802, 24.43], [-0.256, 2.651, 20.391], [0.789, 6.219, 18.67], [7.879, 7.806, 24.492], [0.903, 2.448, 18.788], [7.883, 0.811, 24.491], [0.981, 0.76, 20.823], [7.88, 4.303, 24.486], [3.778, 9.55, 24.055], [-0.264, 9.482, 20.342], [-0.221, 9.548, 22.48], [8.061, 9.495, 15.076], [7.588, 7.731, 19.3], [8.989, 7.708, 20.73], [-0.178, 4.306, 24.429], [6.255, 9.356, 18.703], [8.677, 6.247, 18.603], [5.999, 6.493, 18.702], [2.307, 9.551, 22.667], [0.994, 7.817, 20.785], [8.836, 9.301, 18.776], [2.251, 0.909, 19.119], [7.558, 2.556, 22.667], [-0.177, 0.805, 24.429], [6.444, 7.805, 22.958], [3.087, 9.006, 11.87], [2.631, 7.803, 24.482], [9.03, 9.554, 24.066], [4.861, 8.967, 17.146], [7.557, 9.557, 22.68], [2.303, 6.053, 22.666], [5.034, 2.384, 20.322], [-0.214, 2.554, 22.474], [5.092, 3.261, 15.99], [6.295, 0.733, 20.783], [-0.223, 6.058, 22.478], [2.31, 2.552, 22.673], [5.072, 4.31, 24.43], [4.895, 6.182, 20.305], [2.632, 0.801, 24.486], [4.85, 9.685, 20.376], [-0.223, 1.063, 15.1], [3.656, 0.849, 20.727], [0.89, 4.345, 20.862], [6.445, 0.806, 22.963], [3.246, 5.72, 19.352], [7.556, 6.056, 22.676], [5.071, 7.799, 24.425], [7.61, 0.527, 18.88], [6.442, 4.306, 22.958], [4.557, 1.769, 17.057], [3.778, 2.553, 24.062], [3.942, 10.293, 18.536], [5.032, 2.559, 22.479], [8.971, 4.111, 19.996], [-0.179, 7.805, 24.439], [5.032, 9.549, 22.472], [1.193, 4.303, 22.957], [1.194, 0.802, 22.959], [6.361, 4.67, 14.644], [7.331, 4.409, 18.187], [8.039, 1.501, 15.064], [8.108, 6.809, 14.773], [3.785, 8.208, 13.794], [9.024, 0.956, 20.184], [9.959, 9.753, 16.398], [1.499, 2.299, 15.087], [3.743, 8.023, 20.273], [9.72, 5.751, 15.849], [2.164, 4.322, 17.984], [5.086, 10.606, 16.097], [1.204, 9.574, 18.866], [3.638, 2.666, 18.893], [6.346, 8.228, 13.372], [6.24, 0.05, 12.347]]}, "run_times": ["melt and quench of 2 cells with the learned potential PET-MAD, 64 runs (160 atoms): 1,930 to 5,071 s each on 4 vCPUs (AMD EPYC, Intel Xeon).", "r²SCAN relaxation, 128 runs (160 atoms): 90 to 915 s each on 16 vCPUs (AMD EPYC, Intel Xeon).", "HSE06 single point, 4 runs (160 atoms): 415 to 471 s each on 16 vCPUs (AMD EPYC)."]}